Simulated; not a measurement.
{"fragment": "SiCH3", "formula": "SiCH3", "face": "NiSi₂(111)", "about": "Part of a network of reactions for the thermal atomic layer deposition of NiSi2 on itself. The slab was cut from the crystal at rev-vdW-DF2's lattice (a = 5.437 Å), and is 10.9 Å thick, with its lowest 50% of atoms held and Si outermost. In rev-vdW-DF2 it had the lowest surface energy of 18 endings of 9 low-index faces that aren't polar, each in its smallest cell, at chemical potentials midway between those of the film's equilibria with its two neighbouring solids. In rev-vdW-DF2's tests of this slab with Cl, CO and an adatom, a finer k-mesh than the energies' moved an energy of adsorption by up to 0.02 eV (2.5%), a wider cell (where the site was the same) by 0.009 eV (1.1%), and more held layers by 0.01 eV (1.2%), where the percentages are of those energies' mean size.", "method": "Plane-wave PAW DFT. rev-vdW-DF2 made the structures and vibrations, from starts that learned potentials proposed, and r²SCAN+rVV10, optB88-vdW and RPBE are single points on those structures. optB88-vdW is close kin to rev-vdW-DF2, so their agreement shows little, and RPBE has no dispersion, so it binds large fragments too weakly. A star marks what is adsorbed. Each fragment is alone in its cell on a clean face, where a film that grows is crowded and rough. Energies are electronic, with no zero-point energy unless they say so. The slab is Ni36Si72, with its lowest 54 atoms held, in a cell of 1.15 nm² by 27.5 Å, with a dipole correction. Its k-mesh is 2×2 shifted for structures and 3×3 shifted for energies, which are extrapolated from a Gaussian smearing of 0.2 eV. Each energy had a search for lower electronic states. rev-vdW-DF2's also tested for a magnet, and the other methods have spin only where it found one. Free molecules and solids were relaxed in rev-vdW-DF2 too, in cells and meshes of their own, and each method has one cutoff for them and the slab. Atoms count as bonded within 1.22 times the sum of their covalent radii plus 0.1 Å, and hollows of different stacking aren't told apart. Wavenumbers are with the slab held still, so by the reduced mass the stretch of a bond to one of its atoms is too low, by up to about half where that atom is much the lighter.", "search": "The learned potential PET-MAD relaxed 40 starts, which were made by docking it at random sites. It then tried 16 changes to the lowest. Another learned potential relaxed 96 more starts. DFT relaxed 2 of the proposed structures.", "known_errors": ["Against 9 binding energies of H, O and small molecules on Ru, Rh and Ir, derived from measurements, the mean absolute error was 0.33 eV (29% of the mean size) in rev-vdW-DF2, 0.49 (43%) in r²SCAN+rVV10, 0.33 (29%) in optB88-vdW and 0.29 (25%) in RPBE. In rev-vdW-DF2, all of them were too strong. RPBE's error is mostly that of NH₃ and two alkanes, which it binds too weakly or not at all. In rev-vdW-DF2, 7 differences between them of over 0.2 eV (0.61 on average) were 25% off, and 100% had the right sign. So rev-vdW-DF2 missed our pass mark (0.2 eV and 25%, with differences under 50% off and 85% right in sign). Trends between faces are barely tested. No measured case had a halogen, a precursor or a large ligand, or was on Mo or a compound.", "A random 75 early fragments were searched again, about three times as hard and from another seed. In rev-vdW-DF2 that found a state over 0.1 eV lower (3% of a mean formation energy) in 6 of them, by at most 0.8 eV. The larger ones among them had had about 50 to 65 starts on PET-MAD, where later ones have 112."], "first_starts_that_became_something_else_on_PET-MAD": {"CH3* + Si*": 1}, "formation_energy_eV": {"reaction": "CH4(g) + SiH4(g) → SiCH3* + 2.5 H2(g)", "rev-vdW-DF2": 0.11, "r²SCAN+rVV10": 0.14, "optB88-vdW": 0.16, "RPBE": 0.49, "range": "0.38 eV, 169% of their mean size (0.05 eV without RPBE)", "signs": "agree"}, "in_rev-vdW-DF2": {"bonded": "Si to 1 Ni and 3 Si", "bonds_to_the_slab_Å": {"Si5–Ni(s)": [2.36], "Si5–Si(s)": [2.45, 2.46, 2.46]}, "own_bonds_Å": {"C1–H2": 1.1, "C1–H3": 1.1, "C1–H4": 1.1, "C1–Si5": 1.89}, "bader_charge_e": 0.25, "bader_charges_e": {"C1": -0.68, "H2": 0.04, "H3": 0.04, "H4": 0.04, "Si5": 0.82}, "work_function_eV": {"clean": 4.74, "with_it": 4.39}, "d_band_centre_of_the_bonded_atoms_when_clean_eV": -2.67, "largest_move_of_a_slab_atom_Å": 0.32, "wavenumbers_cm-1": "79 87 133 193 196 246 682 754 755 1212 1396 1397 2949 3038 3039", "poses_and_their_eV_above_it_on_the_structures_mesh": [["Si to 1 Ni and 3 Si", 0.0], ["Si to 1 Ni and 2 Si", 0.02]], "structure_Å": "C1 0.00 0.00 3.21; H2 0.90 0.52 3.57; H3 0.00 -1.03 3.58; H4 -0.90 0.52 3.57; Si5 0.00 -0.01 1.32; Ni(s) 0.01 -0.01 -1.04; Si(s) 0.01 2.13 0.11; Si(s) 1.86 -1.08 0.11; Si(s) -1.84 -1.08 0.11"}, "run_times": ["a search for a fragment's poses with the learned potential PET-MAD (113 atoms): 285 s on 16 vCPUs (AMD EPYC).", "relaxations with a learned potential, and not DFT (113 atoms): 16 s on one shared H100.", "rev-vdW-DF2 relaxation of a slab, 3 runs (108 to 113 atoms): 33 to 90 s each on 16 vCPUs (AMD EPYC).", "rev-vdW-DF2 single point on a slab, with a search for lower electronic states, 4 runs (108 to 113 atoms): 26 to 305 s each on 16 vCPUs (AMD EPYC).", "r²SCAN+rVV10 single point on a slab, with a search for lower electronic states, 2 runs (108 to 113 atoms): 128 to 164 s each on 16 vCPUs (AMD EPYC).", "optB88-vdW single point on a slab, with a search for lower electronic states, 2 runs (108 to 113 atoms): 47 to 58 s each on 16 vCPUs (AMD EPYC).", "RPBE single point on a slab, with a search for lower electronic states, 2 runs (108 to 113 atoms): 45 to 55 s each on 16 vCPUs (AMD EPYC).", "rev-vdW-DF2 force constants of an adsorbate by finite differences in the DFT code (113 atoms): 441 s on 16 vCPUs (AMD EPYC)."]}